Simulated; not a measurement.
{"formula": "KCdIn6", "space_group": "P4/mmm", "property": "plasma frequency and Fermi velocity", "method": {"name": "r²SCAN", "program": "The DFT code and BoltzTraP2 26.3.1", "known_error": "In our tests on 28 metals, its plasma frequencies missed the measured ones by 13% in the median and were mostly too high, most of all in the magnets Fe and FeSn, at 1.7 and 2.6 times the measured."}, "notes": ["BoltzTraP2 interpolated the bands from 10530 irreducible k-points. The sums over the Fermi surface are at 300 K, without spin–orbit coupling. The plasma frequency is Drude's, unscreened. All electrons are taken to have one mean free path λ, which isn't calculated. Correlations that make electrons heavier are left out."], "values": {"plasma_frequency_eV": 3.96, "rms_fermi_velocity_1e5_m_per_s": 7.85, "resistivity_times_mean_free_path_1e-16_ohm_m2": 27.7, "lowest_plasma_frequency_eV": 2.45, "highest_plasma_frequency_eV": 4.53, "resistivity_times_mean_free_path_along_best_axis_1e-16_ohm_m2": 22.2, "resistivity_times_mean_free_path_along_worst_axis_1e-16_ohm_m2": 55.0}, "structure": {"cell": {"a": 5.128, "c": 8.939}, "sites": [["K", "1a", 0, 0, 0], ["Cd", "1b", 0, 0, 0.5], ["In", "2h", 0.5, 0.5, 0.1593], ["In", "4i", 0, 0.5, 0.3272]], "relaxed_in": "r²SCAN", "starting_structure": "a calculated one from the Alexandria database"}, "ground_state": {"method": "r²SCAN", "program": "dft", "energy_above_hull_meV_per_atom": 0, "magnetic_order": "none"}, "notes_on_the_results": {"notes": ["The plasma frequency is 4.53 eV in the ab plane and 2.45 along c, with a root mean square of 3.96. On their own k-mesh, these sums have 0.29 states per eV and atom at the Fermi level.", "The resistivity times λ is 22.2 × 10⁻¹⁶ Ω m² in the ab plane and 55.0 along c, with a harmonic mean of 27.7."]}, "run_times": {"this_property": ["r²SCAN single point with band energies, 2 runs (8 atoms, 192 k-points): 16 s (bands at 42 k-points) and 34 s (bands at 90 k-points) on 4 vCPUs (Intel Xeon).", "r²SCAN single point with band energies, 15 runs (8 atoms, 192 k-points): from 9 s (bands at 220 k-points) to 2.1 min (bands at 2,633 k-points) on 16 vCPUs (Intel Xeon), summing to 9.1 min.", "BoltzTraP2, band interpolation and Boltzmann transport, 5 runs (8 atoms): from 5 s (4 bands, 42 irreducible k-points) to 18 s (5 bands, 1,430 irreducible k-points) on 4 vCPUs (AMD EPYC), summing to 46 s.", "BoltzTraP2, band interpolation and Boltzmann transport, 2 runs (8 atoms, 5 bands): 73 s (3,800 irreducible k-points) and 10 min (10,530 irreducible k-points) on 32 vCPUs (AMD EPYC).", "Together these used 8.6 vCPU-hours."]}}